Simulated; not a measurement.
{"formula": "Sc2MnGaC", "space_group": "P4/mmm", "property": "magnetic moments under pressure", "method": {"name": "r²SCAN, from cells of slightly less and more volume with the shape and atoms relaxed, at 0 K", "program": "dft", "known_error": "In our tests of r²SCAN on three strongly magnetic metals, the net moment's fall with pressure was within 12% of the measured one in two of them, but three times too small in YFe₂, and in 29 crystals whose d ln m/d ln V was 1 or more, another meta-GGA found no magnetic order in half, and typically differed by a factor of two in the rest."}, "notes": ["The remaining notes are on the crystal's structure and ground state.", "r²SCAN can give a metal moments that are too large, or that the real one lacks, and can choose the wrong order."], "values": {"log_moment_slope_with_log_volume": 0.77, "hydrostatic_bulk_modulus_GPa": 109}, "structure": {"cell": {"a": 4.487, "c": 3.941}, "sites": [["Sc", "2e", 0, 0.5, 0.5], ["Mn", "1a", 0, 0, 0], ["Ga", "1c", 0.5, 0.5, 0], ["C", "1b", 0, 0, 0.5]], "relaxed_in": "r²SCAN", "starting_structure": "a calculated one from the Open Quantum Materials Database"}, "ground_state": {"method": "r²SCAN", "program": "dft", "energy_above_hull_meV_per_atom": 0, "magnetic_order": "antiferromagnetic"}, "notes_on_the_results": {"notes": ["With 2% less and more volume (steps of 0.02 in ln V), and the shape and atoms relaxed, in the same magnetic order, the pressure changes by +2.26 and −2.09 GPa, which is a bulk modulus of 109 GPa. Each 1% of volume changes a by 0.33% and c by 0.34%.", "The integral of the spin density's size, which is 0.82 μB per atom, changes by −1.57% when squeezed and by +1.51% when stretched, so d ln m/d ln V is 0.77."]}, "run_times": {"this_property": ["r²SCAN relaxation in a fixed cell, 5 runs (10 atoms, 576 k-points, spin-polarised, 1 step): 11 to 17 s each on 16 vCPUs (AMD EPYC), summing to 69 s."]}}